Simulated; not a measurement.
{"series": "AlN with n Mg on cation sites and n Ti on cation sites, in a cell of 48 formula units, stress-free", "what_changes": "the number n", "about": "These values are gathered from the members' own records, and the series may have further members that aren't given here. A pair of members is compared in the methods that have both. The methods disagree on it if two put it in opposite orders, each by more than any stated margin, and it's otherwise too close to tell if one is within that margin. Signs are counted likewise. A percentage is null where the mean size is within the margin. Agreement between methods doesn't show that they're right.", "quantities": [{"quantity": "the rock salt phase's energy over the wurtzite phase's, in meV per formula unit", "methods_and_checks": ["DFT, from structures that the learned potential PET-MAD proposed. Each semilocal functional has its own relaxations, and any other method is a single point on those of r²SCAN+rVV10. Rock salt's cations are always quasi-random. The nearest checks against measurements follow, for r²SCAN+rVV10. The dopant's share past which rock salt is lower than wurtzite, against where it first appears in films: 33% off on 4 values (mark 25%). This missed our marks. It's 49% against 35 to 40% in AlScN, 37% against 58% in ZnMgO, and 19% against 30% in AlCrN."], "members": [{"member": "n = 0 (Al48N48)", "r²SCAN+rVV10": 300.9, "r²SCAN": 342.2, "PBEsol": 208.7, "LDA": 194.0, "HSE06": 290.4, "RPA@r²SCAN": 313.4}, {"member": "n = 2 (Al44Mg2Ti2N48)", "r²SCAN+rVV10": 254.9, "r²SCAN": 297.0, "PBEsol": 167.4, "LDA": 150.0, "HSE06": 249.1}, {"member": "n = 4 (Al40Mg4Ti4N48)", "r²SCAN+rVV10": 187.9, "r²SCAN": 230.8, "PBEsol": 106.5, "LDA": 85.8, "HSE06": 186.3}, {"member": "n = 6 (Al36Mg6Ti6N48)", "r²SCAN+rVV10": 132.6, "r²SCAN": 176.5, "PBEsol": 57.3, "LDA": 33.0, "HSE06": 136.7}, {"member": "n = 8 (Al32Mg8Ti8N48)", "r²SCAN+rVV10": 94.1, "r²SCAN": 139.1, "PBEsol": 24.6, "LDA": -3.0, "HSE06": 103.3}, {"member": "n = 12 (Al24Mg12Ti12N48)", "r²SCAN+rVV10": 7.0, "r²SCAN": 53.5, "PBEsol": -49.8, "LDA": -83.7, "HSE06": 26.6}], "agreement": {"margin": 2.0, "all methods": {"on_each_member's_sign": {"agree": 4, "disagree": 2}, "on_each_pair's_order": {"agree": 15, "disagree": 0}}, "r²SCAN against r²SCAN+rVV10": {"on_each_member's_sign": {"agree": 6, "disagree": 0}, "on_each_pair's_order": {"agree": 15, "disagree": 0}, "mean_difference": 43.6, "mean_absolute_difference_as_percent_of_the_mean_size": 26.8, "mean_absolute_difference_in_changes_between_members_as_percent_of_their_mean_size": 1.8}, "PBEsol against r²SCAN+rVV10": {"on_each_member's_sign": {"agree": 5, "disagree": 1}, "on_each_pair's_order": {"agree": 15, "disagree": 0}, "mean_difference": -77.1, "mean_absolute_difference_as_percent_of_the_mean_size": 47.3, "mean_absolute_difference_in_changes_between_members_as_percent_of_their_mean_size": 11.8}, "LDA against r²SCAN+rVV10": {"on_each_member's_sign": {"agree": 4, "disagree": 2}, "on_each_pair's_order": {"agree": 15, "disagree": 0}, "mean_difference": -100.0, "mean_absolute_difference_as_percent_of_the_mean_size": 61.5, "mean_absolute_difference_in_changes_between_members_as_percent_of_their_mean_size": 5.3}, "HSE06 against r²SCAN+rVV10": {"on_each_member's_sign": {"agree": 6, "disagree": 0}, "on_each_pair's_order": {"agree": 15, "disagree": 0}, "mean_difference": 2.5, "mean_absolute_difference_as_percent_of_the_mean_size": 5.2, "mean_absolute_difference_in_changes_between_members_as_percent_of_their_mean_size": 10.0}}}, {"quantity": "the wurtzite phase's gap, in eV", "methods_and_checks": ["DFT, from structures that the learned potential PET-MAD proposed. Each semilocal functional has its own relaxations, and any other method is a single point on those of r²SCAN+rVV10. The gap counts a defect's level. The nearest checks against measurements follow. The HSE06 gap, against AlScN, AlBN, AlYN and ZnMgO films: 12% off on 13 values (mark 10%); the changes are 39% off; 7 of 8 go the right way. This missed our marks."], "members": [{"member": "n = 0 (Al48N48)", "r²SCAN+rVV10": 4.89, "r²SCAN": 4.9, "PBEsol": 4.11, "LDA": 4.42, "HSE06": 5.63, "G₀W₀@r²SCAN": 6.42}, {"member": "n = 2 (Al44Mg2Ti2N48)", "r²SCAN+rVV10": 3.31, "r²SCAN": 3.31, "PBEsol": 2.91, "LDA": 2.92, "HSE06": 4.39}, {"member": "n = 4 (Al40Mg4Ti4N48)", "r²SCAN+rVV10": 2.28, "r²SCAN": 2.28, "PBEsol": 1.98, "LDA": 1.97, "HSE06": 3.21}, {"member": "n = 6 (Al36Mg6Ti6N48)", "r²SCAN+rVV10": 1.71, "r²SCAN": 1.71, "PBEsol": 1.47, "LDA": 1.45, "HSE06": 2.62}, {"member": "n = 8 (Al32Mg8Ti8N48)", "r²SCAN+rVV10": 1.82, "r²SCAN": 1.82, "PBEsol": 1.56, "LDA": 1.54, "HSE06": 2.74}, {"member": "n = 12 (Al24Mg12Ti12N48)", "r²SCAN+rVV10": 1.65, "r²SCAN": 1.66, "PBEsol": 1.43, "LDA": 1.41, "HSE06": 2.5}], "agreement": {"margin": 0.03, "all methods": {"on_each_member's_sign": {"agree": 6, "disagree": 0}, "on_each_pair's_order": {"agree": 15, "disagree": 0}}, "r²SCAN against r²SCAN+rVV10": {"on_each_member's_sign": {"agree": 6, "disagree": 0}, "on_each_pair's_order": {"agree": 15, "disagree": 0}, "mean_difference": 0.00333, "mean_absolute_difference_as_percent_of_the_mean_size": 0.1, "mean_absolute_difference_in_changes_between_members_as_percent_of_their_mean_size": 0.4}, "PBEsol against r²SCAN+rVV10": {"on_each_member's_sign": {"agree": 6, "disagree": 0}, "on_each_pair's_order": {"agree": 15, "disagree": 0}, "mean_difference": -0.367, "mean_absolute_difference_as_percent_of_the_mean_size": 14.0, "mean_absolute_difference_in_changes_between_members_as_percent_of_their_mean_size": 15.5}, "LDA against r²SCAN+rVV10": {"on_each_member's_sign": {"agree": 6, "disagree": 0}, "on_each_pair's_order": {"agree": 15, "disagree": 0}, "mean_difference": -0.325, "mean_absolute_difference_as_percent_of_the_mean_size": 12.5, "mean_absolute_difference_in_changes_between_members_as_percent_of_their_mean_size": 7.3}, "HSE06 against r²SCAN+rVV10": {"on_each_member's_sign": {"agree": 6, "disagree": 0}, "on_each_pair's_order": {"agree": 15, "disagree": 0}, "mean_difference": 0.905, "mean_absolute_difference_as_percent_of_the_mean_size": 34.7, "mean_absolute_difference_in_changes_between_members_as_percent_of_their_mean_size": 9.1}}}, {"quantity": "the barrier to uniform reversal by the layered hexagonal structure, in meV per formula unit", "methods_and_checks": ["DFT, from structures that the learned potential PET-MAD proposed. Each semilocal functional has its own relaxations, and any other method is a single point on those of r²SCAN+rVV10. A barrier is its top over the starting state, so it leaves out the larger climb from any lower structure on the way. Barriers have no measured values. The nearest checks against measurements follow, for r²SCAN+rVV10. The steepest slope of a uniform reversal's energy against its polarisation, in stress-free cells, against alloy films' coercive fields: 4.0 times as large on 9 values (mark 50%). This missed our marks. In clamped AlScN it's 6 times. Films switch by nuclei and moving walls. That slope's relative changes, against those of coercive fields: the changes are 39% off; 12 of 14 go the right way. This met our marks."], "members": [{"member": "n = 0 (Al48N48)", "r²SCAN+rVV10": 226.2, "r²SCAN": 234.8, "PBEsol": 194.5, "LDA": 194.1, "HSE06": 223.6, "RPA@r²SCAN": 243.0}, {"member": "n = 2 (Al44Mg2Ti2N48)", "r²SCAN+rVV10": 186.4, "r²SCAN": 195.2, "PBEsol": 156.5, "LDA": 154.1, "HSE06": 185.0}, {"member": "n = 4 (Al40Mg4Ti4N48)", "r²SCAN+rVV10": 143.7, "r²SCAN": 152.5, "PBEsol": 116.4, "LDA": 112.3, "HSE06": 143.1}, {"member": "n = 6 (Al36Mg6Ti6N48)", "r²SCAN+rVV10": 110.0, "r²SCAN": 118.9, "PBEsol": 85.0, "LDA": 79.1, "HSE06": 110.8}, {"member": "n = 8 (Al32Mg8Ti8N48)", "r²SCAN+rVV10": 91.5, "r²SCAN": 100.5, "PBEsol": 68.8, "LDA": 61.8, "HSE06": 94.1}, {"member": "n = 12 (Al24Mg12Ti12N48)", "note": "Its own record lists a doubt. The free path reaches the same state as the route by the layered hexagonal structure over a lower top whose rows are also in step, so that band's barrier may be only an upper bound. The rest of the free path needn't be uniform, though.", "r²SCAN": 50.4, "PBEsol": 27.4, "LDA": 20.1, "HSE06": 47.4}]}, {"quantity": "the barrier on the lowest free path found, in meV per formula unit", "methods_and_checks": ["DFT, from structures that the learned potential PET-MAD proposed. Each semilocal functional has its own relaxations, and any other method is a single point on those of r²SCAN+rVV10. A barrier is its top over the starting state, so it leaves out the larger climb from any lower structure on the way. On a free path the rows of atoms needn't reverse in step, so its barrier depends on the cell's size. The main method is r²SCAN+rVV10. The other methods have only the saddle that is highest in the main one. Barriers have no measured values. The nearest checks against measurements follow, for r²SCAN+rVV10. The steepest slope of a uniform reversal's energy against its polarisation, in stress-free cells, against alloy films' coercive fields: 4.0 times as large on 9 values (mark 50%). This missed our marks. In clamped AlScN it's 6 times. Films switch by nuclei and moving walls. That slope's relative changes, against those of coercive fields: the changes are 39% off; 12 of 14 go the right way. This met our marks."], "members": [{"member": "n = 0 (Al48N48)", "r²SCAN+rVV10": 95.0, "r²SCAN": 91.4, "PBEsol": 92.5, "LDA": 96.0, "HSE06": 92.0}, {"member": "n = 2 (Al44Mg2Ti2N48)", "r²SCAN+rVV10": 88.2, "r²SCAN": 84.7, "PBEsol": 85.9, "LDA": 89.2, "HSE06": 85.1}, {"member": "n = 4 (Al40Mg4Ti4N48)", "r²SCAN+rVV10": 79.3, "r²SCAN": 76.0, "PBEsol": 76.5, "LDA": 79.6, "HSE06": 75.8}, {"member": "n = 6 (Al36Mg6Ti6N48)", "r²SCAN+rVV10": 70.4, "r²SCAN": 67.8, "PBEsol": 67.4, "LDA": 69.8, "HSE06": 67.7}, {"member": "n = 8 (Al32Mg8Ti8N48)", "r²SCAN+rVV10": 67.8, "r²SCAN": 64.8, "PBEsol": 64.8, "LDA": 67.6, "HSE06": 63.8}, {"member": "n = 12 (Al24Mg12Ti12N48)", "note": "Its rows are in step at its top.", "r²SCAN+rVV10": 37.2, "r²SCAN": 45.0, "PBEsol": 23.6, "LDA": 16.7, "HSE06": 42.0}], "agreement": {"margin": 2.0, "all methods": {"on_each_member's_sign": {"agree": 6, "disagree": 0}, "on_each_pair's_order": {"agree": 15, "disagree": 0}}, "r²SCAN against r²SCAN+rVV10": {"on_each_member's_sign": {"agree": 6, "disagree": 0}, "on_each_pair's_order": {"agree": 15, "disagree": 0}, "mean_difference": -1.37, "mean_absolute_difference_as_percent_of_the_mean_size": 5.4, "mean_absolute_difference_in_changes_between_members_as_percent_of_their_mean_size": 16.7}, "PBEsol against r²SCAN+rVV10": {"on_each_member's_sign": {"agree": 6, "disagree": 0}, "on_each_pair's_order": {"agree": 15, "disagree": 0}, "mean_difference": -4.53, "mean_absolute_difference_as_percent_of_the_mean_size": 6.2, "mean_absolute_difference_in_changes_between_members_as_percent_of_their_mean_size": 16.2}, "LDA against r²SCAN+rVV10": {"on_each_member's_sign": {"agree": 6, "disagree": 0}, "on_each_pair's_order": {"agree": 15, "disagree": 0}, "mean_difference": -3.17, "mean_absolute_difference_as_percent_of_the_mean_size": 5.4, "mean_absolute_difference_in_changes_between_members_as_percent_of_their_mean_size": 31.4}, "HSE06 against r²SCAN+rVV10": {"on_each_member's_sign": {"agree": 6, "disagree": 0}, "on_each_pair's_order": {"agree": 15, "disagree": 0}, "mean_difference": -1.92, "mean_absolute_difference_as_percent_of_the_mean_size": 4.8, "mean_absolute_difference_in_changes_between_members_as_percent_of_their_mean_size": 12.9}}}, {"quantity": "the polarisation that reverses by the layered hexagonal structure, in μC/cm²", "methods_and_checks": ["DFT, from structures that the learned potential PET-MAD proposed. Each semilocal functional has its own relaxations, and any other method is a single point on those of r²SCAN+rVV10. The nearest checks against measurements follow, for r²SCAN+rVV10. The polarisation, against the remanent one of AlScN, AlBN, AlYN, AlGdN, GaScN and ZnMgO films: 7% off on 15 values (mark 10%); the changes are 37% off; 6 of 6 go the right way. This met our marks."], "members": [{"member": "n = 0 (Al48N48)", "r²SCAN+rVV10": 135.0, "r²SCAN": 134.7, "PBEsol": 133.8, "LDA": 136.0}, {"member": "n = 2 (Al44Mg2Ti2N48)", "r²SCAN+rVV10": 132.4, "r²SCAN": 132.2, "PBEsol": 131.2, "LDA": 133.3}, {"member": "n = 4 (Al40Mg4Ti4N48)", "r²SCAN+rVV10": 129.0, "r²SCAN": 128.9, "PBEsol": 127.8, "LDA": 129.6}, {"member": "n = 6 (Al36Mg6Ti6N48)", "r²SCAN+rVV10": 126.2, "r²SCAN": 126.2, "PBEsol": 124.9, "LDA": 126.5}, {"member": "n = 8 (Al32Mg8Ti8N48)", "r²SCAN+rVV10": 124.4, "r²SCAN": 124.5, "PBEsol": 123.2, "LDA": 124.6}, {"member": "n = 12 (Al24Mg12Ti12N48)", "r²SCAN+rVV10": 115.0, "r²SCAN": 115.4, "PBEsol": 113.2, "LDA": 113.9}], "agreement": {"margin": 0.3, "all methods": {"on_each_member's_sign": {"agree": 6, "disagree": 0}, "on_each_pair's_order": {"agree": 15, "disagree": 0}}, "r²SCAN against r²SCAN+rVV10": {"on_each_member's_sign": {"agree": 6, "disagree": 0}, "on_each_pair's_order": {"agree": 15, "disagree": 0}, "mean_difference": -0.0167, "mean_absolute_difference_as_percent_of_the_mean_size": 0.1, "mean_absolute_difference_in_changes_between_members_as_percent_of_their_mean_size": 3.5}, "PBEsol against r²SCAN+rVV10": {"on_each_member's_sign": {"agree": 6, "disagree": 0}, "on_each_pair's_order": {"agree": 15, "disagree": 0}, "mean_difference": -1.32, "mean_absolute_difference_as_percent_of_the_mean_size": 1.0, "mean_absolute_difference_in_changes_between_members_as_percent_of_their_mean_size": 2.6}, "LDA against r²SCAN+rVV10": {"on_each_member's_sign": {"agree": 6, "disagree": 0}, "on_each_pair's_order": {"agree": 15, "disagree": 0}, "mean_difference": 0.317, "mean_absolute_difference_as_percent_of_the_mean_size": 0.5, "mean_absolute_difference_in_changes_between_members_as_percent_of_their_mean_size": 10.2}}}]}